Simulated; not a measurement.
{"formula": "SrMoO4", "space_group": "I4_1/a", "property": "relaxed structure and ground state", "method": {"name": "r²SCANh", "program": "dft", "in_general": "The crystal is relaxed with density functional theory in a plane-wave PAW code, using r²SCANh, a hybrid of r²SCAN with a tenth of exact exchange, with spin. DFT starts from a learned potential's guess (PET-MAD or PET-OMat) where that lies near the starting structure, and from the starting structure too where the guess goes far. A few collinear magnetic orders are tried wherever a moment survives, and the relaxation keeps the starting symmetry unless such an order lowers it. All this is at 0 K, for perfectly ordered crystals, without zero-point energy, spin–orbit coupling, a Hubbard U or long-range dispersion forces. Here r²SCAN relaxes each crystal first and searches its magnetic orders. r²SCANh then relaxes it again on a coarser k-mesh, and its energy is corrected to the usual mesh by the change that r²SCAN shows between the two. That leaves an error of about 2 meV per atom in an insulator, and up to 20 in a metal. Where both functionals give a crystal no moments and a gap of over 0.15 eV, and r²SCAN shows that the coarser mesh displaces its structure, that is corrected in the same way."}, "values": {"volume_Å3_per_atom": 14.51, "density_g_per_cm3": 4.72, "formation_energy_eV_per_atom": -2.749, "band_gap_eV": 5.08, "least_direct_gap_eV": 5.08, "magnetic_order": "none"}, "structure": {"origin_choice": 2, "cell": {"a": 5.401, "c": 11.938}, "sites": [["Sr", "4a", 0, 0.25, 0.125], ["Mo", "4b", 0, 0.25, 0.625], ["O", "16f", 0.1385, 0.0147, 0.7065]], "relaxed_in": "r²SCANh", "starting_structure": "a measured one from the Crystallography Open Database", "before_relaxation": {"space_group": "I4_1/a", "origin_choice": 2, "cell": {"a": 5.395, "c": 12.026}, "sites": [["Sr", "4a", 0, 0.25, 0.125], ["Mo", "4b", 0, 0.25, 0.625], ["O", "16f", 0.1354, 0.0127, 0.7067]]}}, "measured": ["Measured at an unlisted temperature: a = 5.395 Å and c = 12.026 Å (Bernuy-Lopez et al., Chemistry of Materials, 2007; COD 4001303). The relaxed volume is 0.5% smaller. In the measured cell, the relaxed fractional coordinates put every atom within 0.02 Å of its measured place."], "notes_on_the_results": {"notes": ["Relaxed SrMoO₄: space group I4_1/a, 12 atoms in the primitive cell, 14.51 Å³ per atom, 4.72 g/cm³", "Neighbours: Sr has 8 O (4 at 2.58 and 4 at 2.61 Å) [SrO₈ triangular dodecahedron]. Mo has 4 O at 1.77 Å [MoO₄ tetrahedron]. O has 1 Mo at 1.77 Å and 2 Sr at 2.58 and 2.61 Å. The shortest Sr–Mo distance is 3.82 Å.", "Formation energy: −2.749 eV per atom, from fcc Sr (space group Fm-3m, ferromagnetic in the lowest state that our search found in r²SCANh, unlike the real metal; the moments lower it by about 15 meV per atom), bcc Mo (space group Im-3m) and O₂ molecules.", "Magnetism: no moments.", "r²SCAN had relaxed the crystal to 14.62 Å³ per atom.", "Band gap (r²SCANh): 5.08 eV, direct, at Γ. On this structure r²SCAN's gap is 4.23 eV, and direct."]}, "run_times": {"this_calculation": ["r²SCAN single point, 4 runs (12 atoms): from 6 s to 18 s (both of those: 200 k-points) on 4 vCPUs (Intel Xeon), summing to 44 s.", "r²SCAN relaxation (12 atoms, 75 k-points, 5 steps): 14 s on 4 vCPUs (Intel Xeon).", "r²SCANh relaxation (12 atoms, 16 k-points, 3 steps): 25 s on 16 vCPUs (Intel Xeon).", "r²SCAN single point with band energies, 2 runs (12 atoms, 75 k-points): 3 s (bands at 3 k-points) and 6 s (bands at 49 k-points) on 4 vCPUs (Intel Xeon).", "r²SCANh single point with band energies (12 atoms, 32 k-points, bands at 2 k-points): 58 s on 16 vCPUs (Intel Xeon).", "Together these used 27 vCPU-minutes."]}}